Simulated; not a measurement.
{"formula": "MnNiRuZn", "space_group": "P4mm", "property": "magnetic moments under pressure", "method": {"name": "r²SCAN, from cells of slightly less and more volume with the shape and atoms relaxed, at 0 K", "program": "dft", "known_error": "In our tests of r²SCAN on three strongly magnetic metals, the net moment's fall with pressure was within 12% of the measured one in two of them, but three times too small in YFe₂, and in 29 crystals whose d ln m/d ln V was 1 or more, another meta-GGA found no magnetic order in half, and typically differed by a factor of two in the rest."}, "notes": ["The remaining notes are on the crystal's structure and ground state.", "r²SCAN can give a metal moments that are too large, or that the real one lacks, and can choose the wrong order."], "structure": {"cell": {"a": 2.93, "c": 5.877}, "sites": [["Mn", "1a", 0, 0, 0], ["Ni", "1b", 0.5, 0.5, 0.243], ["Ru", "1b", 0.5, 0.5, 0.7521], ["Zn", "1a", 0, 0, 0.4764]], "relaxed_in": "r²SCAN", "starting_structure": "a calculated one from the Alexandria database"}, "values": {"log_moment_slope_with_log_volume": 1.12, "hydrostatic_bulk_modulus_GPa": 176}, "ground_state": {"method": "r²SCAN", "program": "dft", "energy_above_hull_meV_per_atom": 47, "magnetic_order": "ferromagnetic"}, "notes_on_the_results": {"notes": ["With 2% less and more volume (steps of 0.02 in ln V), and the shape and atoms relaxed, in the same magnetic order, the pressure changes by +3.70 and −3.33 GPa, which is a bulk modulus of 176 GPa. Each 1% of volume changes a by 0.29% and c by 0.43%.", "The integral of the spin density's size, which is 1.23 μB per atom, changes by −2.22% when squeezed and by +2.25% when stretched, so d ln m/d ln V is 1.12. The net moment changes by −0.029 and +0.033 μB per formula unit."]}, "run_times": {"this_property": ["r²SCAN relaxation in a fixed cell, 5 runs (4 atoms, 4,096 k-points, spin-polarised): from 23 s (1 step) to 62 s (4 steps) on 16 vCPUs (Intel Xeon), summing to 3.1 min."]}}